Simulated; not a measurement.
{"formula": "Cs4KCd3F12", "space_group": "Im-3m", "property": "magnetic ground state among collinear orders", "method": {"name": "r²SCAN", "program": "dft", "known_error": "On oxides and halides that come out as metals without a U in our tests, it told rightly whether a magnet has a net moment or is an antiferromagnet in 25 of 44, and gave moments to 32 of 38 that have no magnetic order. Its competing phases and elements may have used any of our builds. Put on one zero, their energies agreed within 0.13 meV per atom in nine of ten, but about one magnetic run in fifty ended in another state."}, "notes": ["The moments are spins alone, and a site's is that within a sphere whose radius is about 0.4 of its atom's shortest bond.", "A label such as F1 counts that element's sites, in the structure's order.", "Without a U, r²SCAN can turn an insulating oxide or halide with moments into a metal.", "r²SCAN can give a metal moments that are too large, or that the real one lacks, and can choose the wrong order."], "caution": "Some of these results are doubtful; see the notes after them.", "structure": {"cell": {"a": 9.111}, "sites": [["Cs", "8c", 0.25, 0.25, 0.25], ["K", "2a", 0, 0, 0], ["Cd", "6b", 0, 0.5, 0.5], ["F", "12d", 0.25, 0, 0.5], ["F", "12e", 0.2715, 0, 0]], "relaxed_in": "r²SCAN", "starting_structure": "a calculated one from the Alexandria database"}, "values": {"magnetic_order": "ferromagnetic", "kind_of_order_is_decided_in_this_method": false, "net_moment_μB_per_formula_unit": 1.0, "magnetisation_T": 0.031, "site_moments_μB": {"Cd": 0.08, "F1": 0.05, "F2": 0.08}, "spin_polarisation_at_fermi_level_percent": -99, "whole_band_gap_of_the_insulating_spin_eV": 5.36, "list_of_orders": [{"order": "parallel spins", "energy_meV_per_magnetic_atom": 0}, {"order": "no moments", "energy_meV_per_magnetic_atom": 17.5}]}, "ground_state": {"method": "r²SCAN", "program": "dft", "energy_above_hull_meV_per_atom": 0}, "notes_on_the_results": {"notes": ["A rougher run with slight opposed spins ended close enough in energy to parallel spins that those may not be the lowest, so the kind of order isn't decided.", "By their coarse meshes of k-points, the list's energies can be several meV off.", "The polarisation is averaged over about 0.1 eV, and is negative since it favours the minority spin.", "The pairs that F bridges at over 140° are Cd–F–Cd at 4.56 Å (180°).", "This is the lowest state found from five collinear starts. The list's distances and energies, per Cd, are from rougher runs with fewer k-points, on the structure relaxed from parallel spins. With the full k-points, and relaxed only where that promised a gain, the best other state lies 16.7 meV per Cd higher. One rougher run, whose opposed spins are slight within the atomic spheres, ended 6.4 meV per Cd above parallel spins, and isn't counted among the other states. So parallel spins may lead by less or not at all.", "The ground state's Fermi level lies about 0.2 eV below a gap of about 5.0 eV, with 1 hole between them for every 20 atoms. A functional without exact exchange, or a high symmetry, can spread out a carrier that the real crystal traps. It is a half-metal, with its gap in the majority spin."]}}